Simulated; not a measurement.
{"formula": "Hf5Sn3", "space_group": "P6_3/mcm", "property": "a calculation that gave no result", "of": "relaxed structure and ground state", "method": {"name": "SCAN", "program": "VASP 6.6.1", "in_general": "The crystal is relaxed with density functional theory in VASP, a plane-wave PAW code, using SCAN, a meta-GGA functional, with spin. DFT starts from a learned potential's guess (PET-MAD or PET-OMat) where that lies near the starting structure, and from the starting structure too where the guess goes far. A few collinear magnetic orders are tried wherever a moment survives, and the relaxation keeps the starting symmetry unless such an order lowers it. All this is at 0 K, for perfectly ordered crystals, without zero-point energy, spin–orbit coupling, a Hubbard U or long-range dispersion forces. VASP gives the energies, forces and stresses, and our own optimiser moves the atoms and the cell, with the stress corrected for the finite cutoff."}, "notes": ["Its times may leave out other runs that it had begun."], "structure": {"relaxed_in": null, "starting_structure": "a measured one from the Crystallography Open Database", "before_relaxation": {"space_group": "P6_3/mcm", "cell": {"a": 8.376, "c": 5.737}, "sites": [["Hf", "4d", "1/3", "2/3", 0], ["Hf", "6g", 0.24, 0, 0.25], ["Sn", "6g", 0.615, 0, 0.25]]}}, "notes_on_the_results": {"notes": ["The electrons did not reach self-consistency."]}, "run_times": {"this_calculation": ["VASP, SCAN single point (16 atoms, 36 k-points, spin-polarised, light settings): 1.7 h on 4 vCPUs (AMD EPYC).", "The learned potential PET-OMat, finite-difference Hessian to precondition DFT's relaxation (16 atoms): 8 s on 4 vCPUs (AMD EPYC).", "VASP, SCAN relaxation, with its SCF unconverged, 2 runs (16 atoms, 96 k-points): 73 min to 2.2 h each on 16 vCPUs.", "VASP, check of an input that wasn't run, unfinished: 3 s on 16 vCPUs (AMD EPYC).", "Together these used 62 vCPU-hours."]}}